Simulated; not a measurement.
{"formula": "Cs4AgBr2Cl", "space_group": "P2/m", "property": "effective masses", "method": {"name": "r²SCAN+rVV10 without spin–orbit coupling or phonons, as the bare bands' conductivity masses, averaged over each edge's carriers at 300 K", "program": "The DFT code and BoltzTraP2 26.3.1", "known_error": "We have no test on bands as narrow as its holes', whose masses depend strongly on the functional, and whose real carriers often hop as small polarons, while in our tests the electrons' masses of 12 semiconductors were 8% off HSE06's."}, "notes": ["A carrier's mass is the harmonic mean over directions.", "The distance to the next band is the least at one k-point, among the states within 0.1 eV of the edge.", "Values are capped at 50 mₑ. A heavier mass is only rough, and the interpolation's noise can make it far too light.", "Coordinates of k are in the reciprocal axes of the conventional cell.", "The remaining notes are on the crystal's structure and ground state.", "r²SCAN+rVV10 puts Cu's and Ag's filled d levels too high, so such a compound's gap is typically 1 to 2 eV too narrow, and can close."], "values": {"electron_mass_mₑ": 0.68, "electron_masses_by_direction_mₑ": {"along [101]": 0.47, "along b": 0.56, "along [10−1]": 2.1}, "electron_density_of_states_mass_mₑ": 1.1, "effective_density_of_conduction_states_at_300_K_per_cm3": 2.7e+19, "conduction_bottom_at": "zone-boundary point k = (0.5, 0, 0)", "distance_to_the_next_conduction_band_eV": 0.38, "hole_mass_mₑ": 3.2, "hole_masses_by_direction_mₑ": {"along b": 1.2, "at 2° from [10−1]": 9.4, "at 2° from [101]": "over 50"}, "hole_density_of_states_mass_mₑ": 4.5, "effective_density_of_valence_states_at_300_K_per_cm3": 2.4e+20, "valence_top_at": "zone-boundary point k = (0, 0.5, 0.5)", "distance_to_the_next_valence_band_eV": 2.31}, "structure": {"cell": {"a": 8.823, "b": 5.07, "c": 8.828, "beta": 109.22}, "sites": [["Cs", "2m", 0.244, 0, 0.7396], ["Cs", "2n", 0.2513, 0.5, 0.2602], ["Ag", "1a", 0, 0, 0], ["Br", "1e", 0.5, 0.5, 0], ["Br", "1g", 0.5, 0, 0.5], ["Cl", "1f", 0, 0.5, 0.5]], "relaxed_in": "r²SCAN+rVV10", "starting_structure": "a calculated one from the Alexandria database"}, "ground_state": {"method": "r²SCAN+rVV10", "program": "dft", "energy_above_hull_meV_per_atom": 101, "magnetic_order": "none"}, "notes_on_the_results": {"notes": ["Holes, whose edge lies at the zone-boundary point k = (0, 0.5, 0.5): 1.25 mₑ along b, 9.40 at 2° from [10−1] and 56 at 2° from [101], with a harmonic mean of 3.25. Their density-of-states mass, with all bands and valleys, is 4.54 mₑ. At the edge's own wavevector, the next band lies 2.47 eV lower. Among the states within 0.1 eV of the edge, that vertical distance falls to about 2.31 eV."]}, "run_times": {"this_property": ["r²SCAN+rVV10 single point with band energies, 6 runs (8 atoms, 32 k-points): from 7 s (bands at 44 k-points) to 30 s (bands at 320 k-points) on 16 vCPUs, summing to 85 s.", "BoltzTraP2, band interpolation and Boltzmann transport (8 atoms, 3 bands, 589 irreducible k-points): 13 s on 4 vCPUs (AMD EPYC).", "Together these used 24 vCPU-minutes."]}}